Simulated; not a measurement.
{"formula": "Mg3CrN3", "space_group": "Cmcm", "property": "relaxed structure and formation energy", "method": {"name": "r²SCAN", "program": "dft", "known_error": "On compounds other than oxides and halides in our tests, it missed measured formation enthalpies by 0.06 eV per atom and volumes by 1.6% on average. Its competing phases and elements may have used one too. Put on one zero, their energies agreed within 0.13 meV per atom in nine of ten, but about one magnetic run in fifty ended in another state."}, "notes": ["A learned potential took the relaxation's first steps, and DFT finished it. No distortion of lower symmetry was looked for, except any that an order of spins or orbitals brings, so the crystal may be unstable against one.", "The hull is built from a list of measured and predicted phases of these elements, in the same method. Most of those were relaxed by a learned potential and then loosely by DFT, which in a few left the potential's cell as it was.", "In our tests the cohesive energies of 22 transition metals missed by 0.4 eV per atom on average, and a compound carries its elements' errors in proportion.", "A label such as Mg1 counts that element's sites, in the structure's order.", "The formation energy is relative to hcp Mg, antiferromagnetic bcc Cr and N₂ molecules.", "Its gap is called direct or indirect in the zone of the magnetic cell, which is twice as large as the crystal's primitive cell and folds its bands.", "r²SCAN can choose the wrong magnetic order, or give one to a crystal that really has none."], "caution": "Some of these results are doubtful; see the notes after them.", "structure": {"cell": {"a": 7.782, "b": 9.558, "c": 4.365}, "sites": [["Mg", "4c", 0, 0.1046, 0.25], ["Mg", "8g", 0.2251, 0.387, 0.25], ["Cr", "4c", 0, 0.6875, 0.25], ["N", "4c", 0, 0.8793, 0.25], ["N", "8g", 0.2066, 0.6167, 0.25]], "relaxed_in": "r²SCAN", "before_relaxation": {"source": "a guess, made by putting other elements into another crystal's structure, and relaxing or resizing it with learned potentials", "space_group": "Cmcm", "cell": {"a": 7.759, "b": 9.467, "c": 4.409}, "sites": [["Mg", "4c", 0, 0.1059, 0.25], ["Mg", "8g", 0.2231, 0.3866, 0.25], ["Cr", "4c", 0, 0.6896, 0.25], ["N", "4c", 0, 0.8817, 0.25], ["N", "8g", 0.2078, 0.6186, 0.25]]}}, "values": {"formation_energy_eV_per_atom": -0.817, "energy_above_hull_meV_per_atom": 88, "cohesive_energy_eV_per_atom": 4.1, "band_gap_eV": 0.67, "gap_is_direct": false, "least_direct_gap_eV": 0.68, "density_g_per_cm3": 3.41, "volume_Å3_per_atom": 11.6, "magnetic_order": "antiferromagnetic", "kind_of_order_is_decided_in_this_method": true, "net_moment_μB_per_formula_unit": 0.0, "dimensions_of_bonding": 3, "is_polar": false, "nearest_neighbours_Å": {"Cr–N": 1.74, "Mg–N": 2.14}, "neighbours": {"Mg1": "5 N (1 at 2.15, 2 at 2.19 and 2 at 2.29 Å) [MgN₅ square pyramid]", "Mg2": "5 N (4 at 2.14 to 2.20 and 1 at 2.64 Å) [distorted MgN₅ square pyramid]", "Cr": "3 N (2 at 1.74 and 1 at 1.83 Å) [CrN₃ trigonal plane]", "N1": "1 Cr at 1.83 Å and 5 Mg (2 at 2.14, 1 at 2.15 and 2 at 2.19 Å)", "N2": "1 Cr at 1.74 Å and 5 Mg (4 at 2.19 to 2.29 and 1 at 2.64 Å)"}, "shortest_distances_of_other_pairs_Å": {"Mg–Cr": 2.87, "Mg–Mg": 2.96}, "lowest_mixture_of_other_formulas": [{"formula": "Mg3N2", "space_group": "Ia-3", "share_of_atoms": 0.714, "formation_energy_eV_per_atom": -0.922, "structure_is_from": "the Materials Project"}, {"formula": "CrN", "space_group": "Fm-3m", "share_of_atoms": 0.286, "formation_energy_eV_per_atom": -0.862, "structure_is_from": "the Materials Project"}], "energy_above_that_mixture_meV_per_atom": 88}, "notes_on_the_results": {"notes": ["Through its 5 N, Mg1 shares edges with 8 Mg, and corners with 4 Mg (Mg–N–Mg 81 to 172°) and 5 Cr. Through its 5 N, Mg2 shares edges with 7 Mg and 1 Cr, and corners with 6 Mg (Mg–N–Mg 81 to 176°) and 3 Cr. Through its 3 N, Cr shares edges with 2 Mg, and corners with 11 Mg.", "Learned potentials relaxed some other structures of this formula and put them higher, and DFT didn't calculate them, so one may still be lower. The nearest are in space groups P6_3/m and P6_3/mmc, and are estimated to lie about 45 and 45 meV per atom higher.", "The relaxed crystal is itself among the listed phases, one built by analogy with a form of Ca₃CrN₃.", "Without a U, the gap in r²SCAN of a compound with moments on an open d shell can be several times too narrow."]}, "run_times": {"relaxation_and_ground_state": ["The learned potential PET-OMat, first guess at the structure, which DFT may not use (14 atoms): 10 s on 4 vCPUs (AMD EPYC).", "r²SCAN single point, 6 runs (14 atoms): from 10 s (120 k-points, light settings) to 19 s (128 k-points, spin-polarised, light settings) on 4 vCPUs (AMD EPYC), summing to 85 s.", "r²SCAN single point, 16 runs (spin-polarised): from 8 s (14 atoms, 256 k-points) to 17 s (28 atoms, 5×5×5 k-mesh, light settings) on 16 vCPUs (AMD EPYC), summing to 3.0 min.", "r²SCAN relaxation, 2 runs (spin-polarised): 10 s (14 atoms, 120 k-points, 6 steps) and 26 s (28 atoms, 112 k-points, 5 steps) on 16 vCPUs (AMD EPYC).", "r²SCAN single point with band energies, 2 runs (28 atoms, 112 k-points, spin-polarised): 14 s (bands at 8 k-points) and 31 s (bands at 102 k-points) on 16 vCPUs (AMD EPYC).", "Together these used 77 vCPU-minutes."]}}